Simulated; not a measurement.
{"defect": "N in place of Si", "place": "1.4 Å into the Si from interface 2, Si(001) under SiO₂", "stack": "SiO₂ on Si(001)", "series": ["N on the Si site of Si in a stack of SiO₂ on Si(001), by its depth at interface 2, Si(001) under SiO₂"], "model": "The clean cell has 258 atoms and is 12.2 × 12.2 Å in the plane. It repeats 18 Å of Si and 12 Å of amorphous SiO₂, with no vacuum. In the plane the Si has r²SCAN's lattice constant (a = 5.444 Å). The film is one small, fully bonded network of about 2.3 g/cm³, which stands in for the glass. The channel's atoms with one, two and three bonds to O number 2, 6 and 2 at interface 1, and 4, 5 and 2 at interface 2. The cell is one of 48 networks that were annealed by switching bonds under a model of springs, with six H atoms on chosen sorts of site. The learned potential PET-MAD relaxed the lowest, and r²SCAN chose among eight for a low energy, a clean gap, a small field in the channel and a usual density. The cell was aged until 47 anneals and pushes with PET-MAD proposed nothing that r²SCAN put 0.01 eV lower. r²SCAN then relaxed its atoms and its period. A real interface has many local structures, and this is only one.", "method": "Plane-wave PAW DFT in our DFT code, with waves that fade out about a cutoff of 510 eV and end at 561, the one k-point (¼, ¼, ¼) and 0.01 eV of Gaussian smearing. The meta-GGA r²SCAN and the screened hybrid HSE06 each relaxed all the atoms, at a fixed lattice. The learned potential PET-MAD, which knows no charge, relaxed 100 starts near this site and proposed 21 forms. Rough neutral single points, and then the relaxed states' orbitals, suggested which charges could be stable with the Fermi level between about -1.6 and 2.7 eV on HSE06's scale below. No charge past ±4 was tried, nor past ±2 in a cell that differs from the clean one only by an O atom or an added H. r²SCAN relaxed the likeliest forms, and some that were built by rule, with the charge +1, 0 or −1. In each charge that it held, it also relaxed any new form among the lowest two that another learned potential found from those forms and 32 or more distortions. That search had two rounds, whose starts and forms are counted together, repeats included. The second had more and other distortions, and handed up to twice as many forms to r²SCAN. HSE06 relaxed the lowest of them and further starts, with the charge +1, 0 or −1. Each charge's lowest state was then solved again, in every functional, with a free spin and a search for lower electronic states. A charge counts only if it stays at the defect. Its periodic images are removed by this study's own solution of Komsa and Pasquarello's model, with a Gaussian charge and a fitted dipole between layers of calculated permittivity, lined up at the far atoms. As a check, HSE06 relaxed each state again in a cell of twice the area, without that search. A layer's band edges are calculated apart, in the same functional on a k-mesh, and lined up by the potential at its inner atoms. They are the bulk material's, and lack a thin layer's confinement, though a monolayer's are those of the lone sheet. A crystal's have r²SCAN's shift from spin–orbit coupling, which nothing else has, and a glass's lie in the tails of its bands. No energy has vibrations or temperature.", "known_errors": "Against 10 measured levels of dangling bonds at Si and SiC under SiO₂, HSE06 was 0.58 eV off on average (28% of the gap). That failed our check, as it did no better between like cases than predicting no change. On Si its +1/0 levels were on average 0.31 eV too low (28%), and its 0/−1 levels 0.13 eV too high (12%). On SiC those of a C adatom over a second-layer C, which may not be the measured centre, were 2.01 eV too high (62%). Against 46 measured levels of main-group defects in bulk crystals, placed in the middle of such stacks' channels, HSE06 gave a value for 43, and was 0.13 eV off on average (7% of the gap). That missed our marks, but beat predicting no change between like cases. Against 24 measured levels of transition metals placed likewise, HSE06 was 0.18 eV off on average (13% of the gap). That passed our check. Against 9 measured levels in insulators, which are less surely assigned, HSE06 gave a value for 7, and was 0.54 eV off on average (8% of the insulator's calculated gap), mostly too low. That missed our marks, but beat predicting no change between like cases. Against 36 measured valence offsets at insulators, HSE06 was 0.73 eV off on average (36% of their size), mostly too low. That missed our marks, but beat predicting no change between like cases. HSE06's isotropic hyperfine couplings were a median of 22% from 9 measured ones. That missed our marks, but beat predicting no change between like cases. This stack's HSE06 barrier for holes from Si into amorphous SiO₂, as a mean over its interfaces, is 0.74 eV (17%) under the median of 4 laboratories' measurements. This stack's HSE06 barrier for electrons from the valence edge of Si into amorphous SiO₂, as a mean over its interfaces, is 0.49 eV (12%) under the median of 2 laboratories' measurements. A 4×4 k-mesh moved r²SCAN's formation energies of seven defects by up to 0.03 eV (about 1%) in a stack on Si that is 12 Å wide, and a Si vacancy's by 0.18 eV (about 5%) in one of 11 Å. The search for forms had one round unless the method says two, and it can miss a lower one, above all in a glass. After one round, a harder search put some charge over 0.1 eV lower in r²SCAN in 18 of 70 random defects, by 0.55 eV on average (19% of those formation energies) and up to 1.3. After two, a third round did so in 8 of 50 others, by 0.47 eV on average (23% of those formation energies) and up to 1.0. A state with fewer than two unpaired electrons had our DFT code's light search for lower electronic states, and its standard one lowered none of 180 such states. In 139 defects, VASP's r²SCAN levels on the same structures differed by 0.02 eV on average (0.8% of the first layer's HSE06 gap).", "conventions": "Edges, levels and orbitals count from each functional's own valence edge of Si, where that layer comes nearest to the defect. A formation energy has the Fermi level there, and exchanges atoms with N₂ molecules and Si. A solid element has its r²SCAN structure, a dense k-mesh, and no spin unless it's Cr, Mn, Fe, Co or Ni. Atoms keep their numbers in the clean stack. The near atoms' places count from the defect's centre, with z across the layers. Each is at its periodic image nearest that, so a bond may cross the cell's edge. An IAO charge is an atom's charge in our DFT code's intrinsic atomic orbitals. A distortion includes any shift of whole layers against each other, which so small a cell can exaggerate.", "the_site_in_the_clean_stack_in_HSE06": {"atoms": [{"atom": "Si14", "bonds_angstrom": ["Si 2.353", "Si 2.371", "Si 2.391", "Si 2.393"], "bond_angles_degrees": [101.6, 103.3, 106.3, 112.8, 113.2, 119.8], "iao_charge": -0.18}]}, "band_edges_eV": {"HSE06": {"Si": {"valence": 0.0, "conduction": 1.13}, "amorphous SiO₂": {"valence": -3.86, "conduction": 3.61}}, "HISS": {"Si": {"valence": 0.0, "conduction": 1.41}, "amorphous SiO₂": {"valence": -4.37, "conduction": 4.17}}, "TASK": {"Si": {"valence": 0.0, "conduction": 1.0}, "amorphous SiO₂": {"valence": -3.65, "conduction": 4.84}}, "r²SCAN": {"Si": {"valence": 0.0, "conduction": 0.76}, "amorphous SiO₂": {"valence": -3.27, "conduction": 3.1}}, "G₀W₀ from HSE06, in the bulk crystal, on HSE06's scale, with no like correction to the defect's levels": {"known_error": "G₀W₀'s edges aren't shown to be better than the hybrids'. It has no vertex terms or vibrations, its gap of Si is 1.41 eV, or 26% over the 1.12 measured at room temperature, and a start from r²SCAN made seven crystals' gaps 6 to 15% narrower.", "Si": {"valence": -0.55, "conduction": 0.86}}}, "lowest held charges as the Fermi level rises through the gap of Si": {"HSE06": ["+1", "0", "−1"], "HISS": ["+1", "0", "−1"], "TASK": ["0", "−1"], "r²SCAN": ["0", "−1"]}, "charge_transition_levels": [{"charges": "+1/0", "eV": {"HSE06": 0.17, "HISS": 0.27, "TASK": -0.07, "r²SCAN": -0.06}, "against Si": {"in the gap": ["HSE06", "HISS"], "under the valence edge": ["TASK", "r²SCAN"]}, "in_HSE06": {"both_charges_can_be_the_lowest": true, "mass_weighted_distortion_angstrom_root_u": 2.0, "from the edges of Si, eV": {"over_valence": 0.17, "under_conduction": 0.96}, "from the edges of amorphous SiO₂, eV": {"over_valence": 4.03, "under_conduction": 3.44}, "at the fixed atoms of charge +1": {"vertical_level_eV": 0.36, "relaxation_energy_eV": 0.19}, "at the fixed atoms of charge 0": {"vertical_level_eV": -0.08, "relaxation_energy_eV": 0.25}, "eV in a cell of twice the area": 0.16}}, {"charges": "0/−1", "eV": {"HSE06": 0.93, "HISS": 1.25, "TASK": 0.83, "r²SCAN": 0.72}, "against Si": {"in the gap": ["HSE06", "HISS", "TASK", "r²SCAN"]}, "in_HSE06": {"both_charges_can_be_the_lowest": true, "mass_weighted_distortion_angstrom_root_u": 2.8, "from the edges of Si, eV": {"over_valence": 0.93, "under_conduction": 0.2}, "from the edges of amorphous SiO₂, eV": {"over_valence": 4.79, "under_conduction": 2.69}, "at the fixed atoms of charge 0": {"vertical_level_eV": 1.21, "relaxation_energy_eV": 0.28}, "at the fixed atoms of charge −1": {"vertical_level_eV": 0.56, "relaxation_energy_eV": 0.37}, "eV in a cell of twice the area": 0.94}}], "U = E(q+1) + E(q−1) − 2E(q), in eV, by q": {"0": {"HSE06": 0.76, "HISS": 0.98, "TASK": 0.89, "r²SCAN": 0.77}}, "charge_states": [{"charge": "+1", "formation_energy_eV": {"HSE06": 0.58, "HISS": 0.53, "r²SCAN": 0.53}, "in_HSE06": {"net_spin_moment_mu_B": 0, "atoms": [{"atom": "N259", "bonds_angstrom": {"Si5": 1.813, "Si2": 1.83, "Si22": 1.859}, "bond_angles_degrees": [113.1, 118.1, 122.5], "iao_charge": -1.03}], "new_bonds_angstrom": {"Si2–N259": 1.83, "Si5–N259": 1.81, "Si22–N259": 1.86}, "largest_move_of_a_host_atom_angstrom": {"within 5 Å": 0.6, "beyond": 0.24}, "localised_orbitals": [{"eV": 0.37, "spin": "both", "filling": 0.0, "share_on_the_near_atoms": 0.48, "largest_shares": {"Si25": 0.4}}], "included_correction_for_periodic_images_eV": 0.03, "near_atoms_angstrom": {"N259": [0.06, 0.03, 0.05], "Si2": [-0.55, 1.45, -0.93], "Si5": [1.12, -1.26, -0.65], "Si22": [-1.08, -0.43, 1.45], "O178": [0.29, -1.91, -1.91], "O210": [-2.09, 1.08, -1.39], "O204": [0.35, 1.77, -2.28], "O185": [2.63, -0.7, -1.07], "Si11": [-3.09, -1.31, 0.51], "Si25": [2.77, 1.03, 2.16], "Si10": [-3.55, 0.49, -0.8], "Si15": [1.68, -3.22, 0.6], "Si12": [-0.62, 3.66, 0.25], "Si31": [-1.78, 1.38, 2.96], "Si34": [-0.59, -2.12, 3.11], "Si173": [-0.31, -2.26, -3.39], "O190": [-1.45, -1.13, -3.71]}}, "change of HSE06's formation energy in a cell of twice the area, eV": 0.06, "higher_forms_without_the_electronic_search": {"r²SCAN": [{"eV_higher": 0.24, "net_spin_moment_mu_B": 0, "new_bonds_angstrom": {"Si2–N259": 1.84, "Si5–N259": 1.82, "Si25–N259": 1.89}}, {"eV_higher": 0.34, "net_spin_moment_mu_B": 0, "new_bonds_angstrom": {"Si2–N259": 2.02, "Si5–N259": 1.93, "Si22–N259": 2.04, "Si25–N259": 2.22}}, {"eV_higher": 1.46, "net_spin_moment_mu_B": 0, "new_bonds_angstrom": {"Si2–Si5": 2.5, "Si5–N259": 1.79, "Si22–N259": 1.84, "Si25–N259": 1.86}, "broken_bonds_angstrom": {"Si5–Si15": 3.75}}]}}, {"charge": "0", "formation_energy_eV": {"HSE06": 0.75, "HISS": 0.79, "r²SCAN": 0.47}, "in_HSE06": {"net_spin_moment_mu_B": 1, "atoms": [{"atom": "N259", "bonds_angstrom": {"Si5": 1.806, "Si2": 1.812, "Si22": 1.851}, "bond_angles_degrees": [113.9, 118.5, 124.3], "iao_charge": -1.03}, {"atom": "Si25", "bonds_angstrom": {"Si36": 2.297, "Si16": 2.323, "Si35": 2.34}, "bond_angles_degrees": [111.4, 112.5, 114.3], "iao_charge": -0.04, "iao_charge_in_the_clean_stack": 0.0}], "new_bonds_angstrom": {"Si2–N259": 1.81, "Si5–N259": 1.81, "Si22–N259": 1.85}, "largest_move_of_a_host_atom_angstrom": {"within 5 Å": 0.54, "beyond": 0.23}, "hirshfeld_spins": {"Si25": 0.51}, "hyperfine_couplings_MHz": [{"atom": "Si25", "isotope": "Si-29", "isotropic": -253.9, "principal_values": [-388.8, -186.9, -186.1]}, {"atom": "Si46", "isotope": "Si-29", "isotropic": -30.5, "principal_values": [-40.3, -26.2, -25.2]}, {"atom": "N259", "isotope": "N-14", "isotropic": 12.0, "principal_values": [9.6, 9.7, 16.6]}, {"atom": "Si36", "isotope": "Si-29", "isotropic": 7.5, "principal_values": [3.8, 8.5, 10.3]}], "localised_orbitals": [{"eV": 1.27, "spin": "down", "filling": 0.0, "share_on_the_near_atoms": 0.45, "largest_shares": {"Si25": 0.33}}], "included_correction_for_periodic_images_eV": 0.0, "near_atoms_angstrom": {"N259": [0.0, 0.0, 0.0], "Si5": [1.11, -1.26, -0.65], "Si2": [-0.57, 1.44, -0.94], "Si22": [-1.08, -0.43, 1.44], "O178": [0.31, -1.94, -1.92], "O210": [-2.13, 1.1, -1.41], "O204": [0.33, 1.76, -2.29], "O185": [2.62, -0.7, -1.08], "Si25": [2.52, 0.94, 2.01], "Si11": [-3.1, -1.3, 0.52], "Si15": [1.69, -3.22, 0.61], "Si10": [-3.57, 0.51, -0.79], "Si12": [-0.6, 3.65, 0.26], "Si31": [-1.77, 1.38, 2.97], "Si34": [-0.58, -2.11, 3.11], "Si173": [-0.3, -2.27, -3.39], "O190": [-1.44, -1.14, -3.71], "Si16": [4.22, 1.56, 0.56], "Si35": [3.06, -0.96, 3.27], "Si36": [1.79, 2.72, 3.26]}}, "change of HSE06's formation energy in a cell of twice the area, eV": 0.05, "higher_forms_without_the_electronic_search": {"r²SCAN": [{"eV_higher": 0.28, "net_spin_moment_mu_B": 1, "new_bonds_angstrom": {"Si2–N259": 1.82, "Si5–N259": 1.8, "Si25–N259": 1.87}}, {"eV_higher": 0.62, "net_spin_moment_mu_B": 1, "new_bonds_angstrom": {"Si2–N259": 1.78, "Si5–N259": 1.79, "Si22–Si25": 2.46, "Si22–N259": 1.82}, "broken_bonds_angstrom": {"Si11–Si22": 3.63}}, {"eV_higher": 1.39, "net_spin_moment_mu_B": 1, "new_bonds_angstrom": {"Si2–Si5": 2.48, "Si5–N259": 1.79, "Si22–N259": 1.83, "Si25–N259": 1.85}, "broken_bonds_angstrom": {"Si5–Si15": 3.6}}]}}, {"charge": "−1", "formation_energy_eV": {"HSE06": 1.68, "HISS": 2.05, "r²SCAN": 1.19}, "in_HSE06": {"net_spin_moment_mu_B": 0, "atoms": [{"atom": "N259", "bonds_angstrom": {"Si2": 1.785, "Si5": 1.796, "Si22": 1.845}, "bond_angles_degrees": [114.6, 117.9, 127.3], "iao_charge": -1.04}], "new_bonds_angstrom": {"Si2–N259": 1.79, "Si5–N259": 1.8, "Si22–N259": 1.84}, "largest_move_of_a_host_atom_angstrom": {"within 5 Å": 0.53, "beyond": 0.22}, "localised_orbitals": [{"eV": 0.58, "spin": "both", "filling": 1.0, "share_on_the_near_atoms": 0.52, "largest_shares": {"Si25": 0.38, "N259": 0.07, "Si35": 0.06}}], "included_correction_for_periodic_images_eV": 0.04, "near_atoms_angstrom": {"N259": [-0.1, -0.05, -0.12], "Si5": [1.1, -1.27, -0.67], "Si22": [-1.05, -0.42, 1.42], "Si2": [-0.62, 1.42, -0.97], "O178": [0.35, -1.99, -1.96], "O210": [-2.19, 1.15, -1.44], "O185": [2.61, -0.71, -1.11], "O204": [0.29, 1.76, -2.32], "Si25": [2.21, 0.83, 1.89], "Si11": [-3.09, -1.29, 0.52], "Si15": [1.69, -3.2, 0.63], "Si12": [-0.59, 3.63, 0.27], "Si31": [-1.72, 1.38, 2.97], "Si10": [-3.6, 0.52, -0.78], "Si34": [-0.56, -2.1, 3.1], "Si173": [-0.3, -2.28, -3.4], "O190": [-1.44, -1.14, -3.71]}}, "change of HSE06's formation energy in a cell of twice the area, eV": 0.06, "higher_forms_without_the_electronic_search": {"r²SCAN": [{"eV_higher": 0.21, "net_spin_moment_mu_B": 0, "new_bonds_angstrom": {"Si2–N259": 1.77, "Si5–N259": 1.79, "Si22–Si25": 2.49, "Si22–N259": 1.82}, "broken_bonds_angstrom": {"Si11–Si22": 3.26}}, {"eV_higher": 0.35, "net_spin_moment_mu_B": 0, "new_bonds_angstrom": {"Si2–N259": 1.81, "Si5–N259": 1.79, "Si25–N259": 1.87}}, {"eV_higher": 0.92, "net_spin_moment_mu_B": 0, "new_bonds_angstrom": {"Si5–N259": 1.78, "Si22–N259": 1.86, "Si25–N259": 1.81}, "broken_bonds_angstrom": {"Si22–Si34": 2.69}}, {"eV_higher": 1.43, "net_spin_moment_mu_B": 0, "new_bonds_angstrom": {"Si2–Si5": 2.49, "Si5–N259": 1.8, "Si22–N259": 1.82, "Si25–N259": 1.83}, "broken_bonds_angstrom": {"Si5–Si15": 3.27}}]}}], "agreement_of_the_functionals": {"formation_energies_of_one_sign": "3 of 3"}, "run_times": ["r²SCAN relaxation in our DFT code (258 atoms): 66 s on 16 vCPUs (AMD EPYC).", "search of the defect's forms with the learned potential PET-MAD, 2 runs (258 atoms): 478 to 656 s each on 16 vCPUs (AMD EPYC).", "r²SCAN single point with a search for lower states in our DFT code (258 atoms): 119 s on 16 vCPUs (AMD EPYC).", "r²SCAN rough single points on the proposed forms in our DFT code, 6 runs (258 atoms): 62 to 140 s each on 16 vCPUs (AMD EPYC 9755, Intel Xeon 6975P-C).", "r²SCAN relaxation in our DFT code, 19 runs (258 atoms): 12 to 19 s each on one H100.", "relaxations with a learned potential, and not DFT, 6 runs (258 atoms): 6 to 15 s each on one shared H100.", "r²SCAN single point with a search for lower states in our DFT code, 3 runs (258 atoms): 12 to 15 s each on one H100.", "HSE06 relaxation in our DFT code, 7 runs (258 to 516 atoms): 16 to 98 s each on one H100.", "HSE06 single point with a search for lower states in our DFT code (258 atoms): 34 s on one H200.", "HSE06 single point with a search for lower states in our DFT code, 7 runs (258 atoms): 34 to 44 s each on one H100.", "HISS single point with a search for lower states in our DFT code, 3 runs (258 atoms): 50 s each on one H100.", "HISS single point with a search for lower states in our DFT code (258 atoms): 60 s on one H200.", "TASK single point with a search for lower states in our DFT code, 3 runs (258 atoms): 12 to 15 s each on one H100.", "TASK single point with a search for lower states in our DFT code (258 atoms): 103 s on 16 vCPUs (AMD EPYC).", "HSE06 relaxation in our DFT code (516 atoms): 35 s on one H200."]}